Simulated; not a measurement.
{"material": "amorphous Ge₀.₇Zr₀.₃O₂ on monolayer WS₂", "family": "amorphous insulators on monolayer channels", "design": {"channel": "WS2", "host": "Ge", "guest": "Zr", "share": 0.3, "nitrogen": 0}, "what": "one cell of amorphous Ge₀.₇Zr₀.₃O₂", "formula": "Zr11Ge26O74", "method": "Quenched from the melt with the learned potential PET-MAD, which also gave the vibrations, and relaxed with its cell in r²SCAN (our DFT code). The gap with vibrations is from one snapshot, so its difference from the gap at rest is noisy. A gap is at Γ. It passes over one filled level for every 20 anions, and up to as many empty ones that are spread over fewer than ten atoms. The optical permittivity is from r²SCAN in VASP.", "check_against_measurements": {"summary": "This method failed its check, against 20 barriers for holes by photoemission on MoS₂ and WS₂ of one or more layers. A change of insulator was 1.31 eV off (root mean square), where 0.5 was allowed and predicting no change gives 1.28. The values were 1.0 eV off, and the worst, one each of TiO₂ and ZnO, 2.5 eV. Three changes of channel on silica were 0.95 eV off, against 0.57. Six conduction edges by internal photoemission were from 0.4 eV too low to 1.4 eV too high. These figures are from before hydrogen was tethered to the anions in the melt. The channel's gap, which the barrier for electrons subtracts, is unchecked, as are the density, the permittivity and the bonds.", "properties": {}}, "caveats": ["By our own rule, a cell is partly crystallised if its cations' strongest Bragg peak is over half a perfect crystal's. Glassy ones have 0.15 to 0.4 of it, and some lie between.", "The hybrid's gaps of these glasses can miss those of real films by about 2 eV either way. Silica's is 9.9 eV against a measured 8.9 (Afanas'ev and Stesmans, 2000)."], "quench_ps": 14.4, "partly_crystallised": false, "density_g_cm3": 4.268, "optical_permittivity_zz": 3.165, "gap_ev": {"r2scan": 3.869, "hse06": 4.988, "dielectric_dependent_pbe0": 6.398, "dielectric_dependent_pbe0_with_vibrations": 6.177}, "cations": {"Ge": {"anions_around": 4.192, "median_bond_angstrom": 1.753}, "Zr": {"anions_around": 6.182, "median_bond_angstrom": 2.137}}, "largest_force_left_ev_angstrom": 0.044, "structure_from_learned_potential": {"lattice_angstrom": [[11.664, 0.0, 0.0], [0.0, 11.664, 0.0], [0.0, 0.0, 11.664]], "sites_fractional": [["O", 0.9929, 0.8175, 0.4616], ["O", 0.9588, 0.7493, 0.877], ["O", 0.8758, 0.1081, 0.4446], ["O", 0.7593, 0.9729, 0.6096], ["Ge", 0.9131, 0.7636, 0.5744], ["Ge", 0.8459, 0.6856, 0.1319], ["Ge", 0.3481, 0.7249, 0.433], ["Ge", 0.7508, 0.0317, 0.4718], ["O", 0.6036, 0.3875, 0.0364], ["O", 0.0705, 0.2513, 0.1747], ["O", 0.411, 0.0492, 0.8483], ["Ge", 0.9887, 0.509, 0.5482], ["O", 0.4636, 0.457, 0.4114], ["O", 0.7311, 0.7937, 0.7743], ["O", 0.2831, 0.3485, 0.2541], ["Zr", 0.4714, 0.0987, 0.6661], ["Ge", 0.1412, 0.6017, 0.3204], ["O", 0.8973, 0.1251, 0.1939], ["O", 0.6704, 0.3287, 0.4444], ["Ge", 0.3314, 0.315, 0.6429], ["O", 0.0578, 0.98, 0.045], ["Ge", 0.7258, 0.459, 0.4852], ["O", 0.2845, 0.6057, 0.3648], ["Ge", 0.5915, 0.222, 0.3788], ["O", 0.3433, 0.9495, 0.6736], ["O", 0.9194, 0.156, 0.9748], ["Ge", 0.2968, 0.939, 0.8349], ["O", 0.1133, 0.7382, 0.2656], ["O", 0.4907, 0.9739, 0.292], ["O", 0.6241, 0.123, 0.7623], ["O", 0.0477, 0.1392, 0.636], ["O", 0.443, 0.2282, 0.3568], ["O", 0.5434, 0.9264, 0.6279], ["Ge", 0.1996, 0.0167, 0.068], ["O", 0.4758, 0.2716, 0.6289], ["O", 0.5926, 0.6332, 0.9571], ["O", 0.5687, 0.7288, 0.6501], ["O", 0.7964, 0.2558, 0.6635], ["O", 0.0344, 0.3894, 0.6187], ["Ge", 0.9858, 0.803, 0.3129], ["Zr", 0.8957, 0.9856, 0.0766], ["Zr", 0.9534, 0.2456, 0.5543], ["O", 0.924, 0.585, 0.0445], ["O", 0.8447, 0.8203, 0.0719], ["O", 0.2813, 0.4138, 0.7398], ["O", 0.6762, 0.5664, 0.3985], ["O", 0.2499, 0.1465, 0.0047], ["O", 0.2085, 0.0445, 0.2184], ["Zr", 0.7569, 0.4546, 0.0092], ["O", 0.2991, 0.8537, 0.3827], ["Zr", 0.2057, 0.4754, 0.8817], ["Ge", 0.8712, 0.8496, 0.8098], ["O", 0.9463, 0.864, 0.681], ["O", 0.6895, 0.1529, 0.9969], ["O", 0.6193, 0.1108, 0.4766], ["O", 0.6494, 0.2076, 0.2408], ["O", 0.9454, 0.6263, 0.632], ["Zr", 0.766, 0.1416, 0.8486], ["Ge", 0.6206, 0.9073, 0.2628], ["O", 0.3916, 0.8123, 0.8162], ["Zr", 0.3936, 0.6697, 0.9306], ["Ge", 0.9395, 0.6031, 0.8922], ["Ge", 0.4333, 0.8164, 0.6645], ["O", 0.8597, 0.3625, 0.1036], ["O", 0.0379, 0.2466, 0.4058], ["O", 0.1002, 0.4987, 0.222], ["Zr", 0.0394, 0.104, 0.3219], ["O", 0.8432, 0.9758, 0.8851], ["O", 0.1812, 0.3874, 0.0246], ["O", 0.2745, 0.343, 0.5037], ["Ge", 0.3938, 0.1461, 0.9641], ["Ge", 0.5349, 0.5722, 0.3465], ["O", 0.038, 0.5064, 0.8453], ["O", 0.2812, 0.916, 0.989], ["Ge", 0.36, 0.3534, 0.3818], ["O", 0.9646, 0.9379, 0.2561], ["O", 0.2289, 0.6366, 0.9145], ["O", 0.7061, 0.4846, 0.6376], ["Ge", 0.1629, 0.3735, 0.169], ["Ge", 0.5754, 0.6695, 0.1139], ["O", 0.3882, 0.4881, 0.9586], ["Ge", 0.5009, 0.3972, 0.9291], ["Ge", 0.9358, 0.2368, 0.0987], ["Ge", 0.6779, 0.8428, 0.6316], ["O", 0.164, 0.9752, 0.7771], ["O", 0.6393, 0.7686, 0.2131], ["O", 0.4372, 0.2681, 0.8919], ["O", 0.7238, 0.5959, 0.1224], ["Ge", 0.6164, 0.1233, 0.1215], ["O", 0.1534, 0.0377, 0.4371], ["O", 0.7663, 0.751, 0.5461], ["Zr", 0.624, 0.6175, 0.782], ["O", 0.7203, 0.92, 0.3754], ["O", 0.8859, 0.6958, 0.2752], ["O", 0.7957, 0.5554, 0.8599], ["O", 0.7795, 0.3265, 0.8689], ["Ge", 0.7188, 0.3641, 0.7346], ["O", 0.873, 0.4371, 0.4742], ["O", 0.289, 0.176, 0.6908], ["O", 0.4624, 0.6084, 0.7825], ["O", 0.3662, 0.0727, 0.5098], ["Zr", 0.3316, 0.0143, 0.3565], ["O", 0.5916, 0.4287, 0.8047], ["O", 0.07, 0.5808, 0.4485], ["Zr", 0.1938, 0.0518, 0.6154], ["O", 0.5189, 0.5564, 0.2007], ["O", 0.683, 0.9896, 0.1485], ["O", 0.4925, 0.706, 0.3992], ["O", 0.3391, 0.7308, 0.5831], ["O", 0.4464, 0.7392, 0.0775], ["O", 0.4695, 0.1203, 0.0912]]}, "structure_after_r2scan": {"lattice_angstrom": [[11.561, 0.023, -0.041], [0.023, 12.004, -0.448], [-0.041, -0.448, 11.443]], "sites_fractional": [["O", 0.9933, 0.8163, 0.4643], ["O", 0.9433, 0.73, 0.8736], ["O", 0.8817, 0.1021, 0.4649], ["O", 0.7635, 0.9614, 0.6136], ["Ge", 0.9144, 0.7597, 0.5739], ["Ge", 0.8301, 0.6899, 0.1267], ["Ge", 0.3511, 0.7271, 0.4184], ["Ge", 0.7552, 0.028, 0.4842], ["O", 0.6029, 0.4004, 0.0451], ["O", 0.0758, 0.2558, 0.1627], ["O", 0.4185, 0.0587, 0.8573], ["Ge", 0.9926, 0.5124, 0.5344], ["O", 0.4635, 0.4532, 0.4029], ["O", 0.725, 0.7904, 0.7714], ["O", 0.2925, 0.3431, 0.24], ["Zr", 0.4811, 0.099, 0.6615], ["Ge", 0.1409, 0.6003, 0.3048], ["O", 0.906, 0.1197, 0.2105], ["O", 0.6714, 0.3232, 0.4638], ["Ge", 0.3401, 0.3088, 0.636], ["O", 0.0561, 0.9846, 0.0433], ["Ge", 0.7244, 0.4563, 0.4896], ["O", 0.2843, 0.6071, 0.3529], ["Ge", 0.5938, 0.2157, 0.3961], ["O", 0.3511, 0.9596, 0.6753], ["O", 0.9004, 0.1506, 0.9941], ["Ge", 0.3046, 0.9516, 0.8365], ["O", 0.1073, 0.7308, 0.2558], ["O", 0.4993, 0.9835, 0.2855], ["O", 0.6337, 0.1209, 0.7542], ["O", 0.0587, 0.1599, 0.6451], ["O", 0.4472, 0.2217, 0.3579], ["O", 0.5457, 0.9214, 0.6148], ["Ge", 0.1976, 0.0256, 0.0699], ["O", 0.4842, 0.2639, 0.6219], ["O", 0.5805, 0.6608, 0.9476], ["O", 0.5609, 0.7302, 0.6461], ["O", 0.8166, 0.2977, 0.6668], ["O", 0.0528, 0.405, 0.6036], ["Ge", 0.9819, 0.7973, 0.3121], ["Zr", 0.8941, 0.9805, 0.0829], ["Zr", 0.9639, 0.2607, 0.5627], ["O", 0.9116, 0.5803, 0.0415], ["O", 0.8431, 0.8172, 0.0691], ["O", 0.2923, 0.4132, 0.7339], ["O", 0.6782, 0.5453, 0.387], ["O", 0.2467, 0.1507, 0.0127], ["O", 0.2045, 0.0473, 0.2253], ["Zr", 0.7649, 0.4415, 0.0286], ["O", 0.3151, 0.8481, 0.3564], ["Zr", 0.2117, 0.4742, 0.8769], ["Ge", 0.8644, 0.8395, 0.8181], ["O", 0.9465, 0.8553, 0.6928], ["O", 0.6627, 0.1555, 0.0004], ["O", 0.6231, 0.1086, 0.4909], ["O", 0.6588, 0.1957, 0.2574], ["O", 0.9476, 0.6279, 0.626], ["Zr", 0.7606, 0.1416, 0.8652], ["Ge", 0.6272, 0.9126, 0.2556], ["O", 0.3884, 0.8204, 0.8109], ["Zr", 0.3805, 0.6844, 0.9239], ["Ge", 0.9358, 0.5887, 0.8874], ["Ge", 0.4316, 0.8235, 0.6567], ["O", 0.8506, 0.354, 0.1363], ["O", 0.0401, 0.2362, 0.4059], ["O", 0.1091, 0.4946, 0.1997], ["Zr", 0.0356, 0.0838, 0.3435], ["O", 0.8379, 0.9675, 0.8973], ["O", 0.1996, 0.3763, 0.007], ["O", 0.2798, 0.3344, 0.4971], ["Ge", 0.3932, 0.1596, 0.975], ["Ge", 0.5347, 0.5632, 0.3414], ["O", 0.0375, 0.4927, 0.8445], ["O", 0.2838, 0.9256, 0.9894], ["Ge", 0.3642, 0.3461, 0.3735], ["O", 0.9642, 0.9275, 0.2583], ["O", 0.2198, 0.6363, 0.9107], ["O", 0.6997, 0.4977, 0.6406], ["Ge", 0.1719, 0.3666, 0.1522], ["Ge", 0.5608, 0.6729, 0.1098], ["O", 0.3915, 0.5048, 0.9552], ["Ge", 0.5009, 0.4071, 0.9336], ["Ge", 0.9313, 0.2321, 0.1231], ["Ge", 0.6766, 0.8359, 0.6267], ["O", 0.1688, 0.9875, 0.7816], ["O", 0.6386, 0.775, 0.202], ["O", 0.4336, 0.2777, 0.9076], ["O", 0.7106, 0.599, 0.1091], ["Ge", 0.6087, 0.119, 0.1321], ["O", 0.1552, 0.02, 0.4479], ["O", 0.767, 0.7459, 0.5361], ["Zr", 0.6064, 0.619, 0.7737], ["O", 0.7294, 0.9253, 0.3691], ["O", 0.8744, 0.6985, 0.2723], ["O", 0.7944, 0.5255, 0.8488], ["O", 0.7737, 0.3188, 0.8858], ["Ge", 0.7407, 0.3959, 0.7559], ["O", 0.8729, 0.4355, 0.4704], ["O", 0.2997, 0.181, 0.6948], ["O", 0.4457, 0.6105, 0.769], ["O", 0.3703, 0.0691, 0.5073], ["Zr", 0.3346, 0.0076, 0.351], ["O", 0.5919, 0.435, 0.8098], ["O", 0.0609, 0.582, 0.4288], ["Zr", 0.1957, 0.0581, 0.625], ["O", 0.5098, 0.5629, 0.1933], ["O", 0.6847, 0.9898, 0.1398], ["O", 0.4982, 0.6961, 0.4039], ["O", 0.3284, 0.749, 0.5695], ["O", 0.4261, 0.7376, 0.0867], ["O", 0.4596, 0.1281, 0.1074]]}, "run_times": ["r²SCAN and HSE06 on the channel in our DFT code, 2 runs (3 to 12 atoms): 22 to 28 s each on 16 vCPUs (AMD EPYC, Intel Xeon).", "melt, quench and vibrations of the glass with PET-MAD, 6 runs (111 atoms): 2,036 to 2,471 s each on 4 vCPUs (AMD EPYC).", "r²SCAN relaxation of the glass in our DFT code, 6 runs (111 atoms): 193 to 718 s each on 16 vCPUs (AMD EPYC, Intel Xeon).", "levels of the glass in our DFT code, once with HSE06 and twice with dielectric-dependent PBE0, 6 runs (111 atoms): 294 to 1,999 s each on 16 vCPUs (AMD EPYC, Intel Xeon).", "melt and quench of the film with PET-MAD, 16 runs (132 atoms): 1,070 to 3,386 s each on 4 vCPUs (AMD EPYC, Intel Xeon).", "relaxation of the sheet on the film with PET-MAD and D3, 16 runs (168 atoms): 428 to 633 s each on 4 vCPUs (AMD EPYC).", "r²SCAN+rVV10 relaxation of the stack in our DFT code, 16 runs (168 atoms): 68 to 297 s each on 16 vCPUs (AMD EPYC, Intel Xeon)."]}